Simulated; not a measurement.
{"formula": "W5Si3", "space_group": "I4/mcm", "property": "vacancy", "of": {"defect": "Si vacancy", "site": ["Si", "4a", 0, 0, 0.25], "charge": 0}, "method": {"name": "r²SCAN supercell, relaxed in a fixed cell", "program": "dft", "known_error": "In 25 pure metals the vacancy's energy was 0.3 eV from the measured one on average and up to 1.1 eV off; no alloy or metallic compound was checked, and of magnetic compounds only two oxides, whose O vacancies were 0.3 and 0.9 eV too high."}, "notes": ["It is in a supercell of 48 atoms that repeats every 9.6 Å.", "In the compound the chemical potential of Si is at most its element's, and wherever it is lower, the vacancy costs less by as much.", "An element's sites are numbered in the order in which the structure lists them.", "The values leave out spin–orbit coupling."], "structure": {"cell": {"a": 9.618, "c": 4.941}, "sites": [["W", "4b", 0, 0.5, 0.25], ["W", "16k", 0.0755, 0.2236, 0], ["Si", "4a", 0, 0, 0.25], ["Si", "8h", 0.1678, 0.6678, 0]], "relaxed_in": "r²SCAN", "starting_structure": "a calculated one from the Materials Project"}, "values": {"formation_energy_with_its_atom_put_in_its_element_eV": 1.71, "the_same_with_no_atom_moved_eV": 1.96, "element_as": "Si (space group Fd-3m)", "change_of_net_moment_muB": 0.0}, "ground_state": {"method": "r²SCAN", "program": "dft", "energy_above_hull_meV_per_atom": 20, "magnetic_order": "none"}, "notes_on_the_results": {"notes": ["Of the sites that DFT relaxed, the cheapest is Si1.", "Relaxing moves the nearest atoms: 2 Si by 0.10 Å inwards on average; 8 W by 0.04 Å inwards on average.", "A learned potential (PET-OMat) gave DFT its first guesses, and found no other low minimum by pushing the atoms around this vacancy. Also relaxed: Si2, 0.71 eV higher (its largest move is W's 0.11 Å)."]}, "run_times": {"this_property": ["The learned potential PET-OMat, relaxations of a supercell with a vacancy (47 atoms, 2 defect positions): 30 s on 16 vCPUs (AMD EPYC).", "r²SCAN relaxation in a fixed cell, 3 runs (3×3×3 k-mesh): from 20 s (48 atoms, 4 steps) to 29 s (47 atoms, 7 steps) on 16 vCPUs (AMD EPYC), summing to 71 s.", "r²SCAN single point, 7 runs: from 15 s (47 atoms, 3×3×3 k-mesh) to 55 s (47 atoms, 200 k-points) on 16 vCPUs (AMD EPYC), summing to 4.5 min.", "r²SCAN single point, 2 runs: 6 s (16 atoms, 81 k-points) and 42 s (47 atoms, 3×3×3 k-mesh) on 4 vCPUs (AMD EPYC).", "Together these used 1.7 vCPU-hours.", "Its runs, timed or not, include those on the perfect crystal, but not any shared ones behind its element's energy."]}}